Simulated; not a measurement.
{"formula": "Nb2Pt9Zn", "space_group": "P4/mmm", "property": "relaxed structure and formation energy", "method": {"name": "r²SCAN", "program": "our DFT code", "known_error": "On alloys and other crystals with few anions or none in our tests, it missed measured formation enthalpies by 0.05 eV per atom and volumes by 1.5% on average. Its competing phases and elements may have used any of our builds. Put on one zero, their energies agreed within 0.13 meV per atom in nine of ten, but about one magnetic run in fifty ended in another state."}, "notes": ["A learned potential took the relaxation's first steps, and DFT finished it. No distortion of lower symmetry was looked for, except any that an order of spins or orbitals brings, so the crystal may be unstable against one.", "The values with spin–orbit coupling rest on a further run, with no atom moved. All the others leave it out. In our tests on six compounds, our DFT code and VASP differed by 0.01 eV per atom on average in the coupling's effect on the formation energy.", "The hull is built from a list of measured and predicted phases of these elements, in the same method. Most of those were relaxed by a learned potential and then loosely by DFT, which in a few left the potential's cell as it was.", "In our tests the cohesive energies of 22 transition metals missed by 0.4 eV per atom on average, and a compound carries its elements' errors in proportion.", "The states at the Fermi level are averaged over about 0.1 eV.", "A label such as Pt1 counts that element's sites, in the structure's order.", "The formation energy is relative to bcc Nb, fcc Pt and hcp Zn.", "Our list of phases has no other structure of this formula, so none was compared."], "values": {"formation_energy_eV_per_atom": -0.625, "energy_above_hull_meV_per_atom": 23, "cohesive_energy_eV_per_atom": 6.08, "band_gap_eV": 0.0, "states_at_fermi_level_per_eV_per_atom": 0.21, "unenhanced_sommerfeld_coefficient_mJ_per_K2_per_mol_of_atoms": 0.5, "density_g_per_cm3": 18.03, "volume_Å3_per_atom": 15.4, "magnetic_order": "none", "formation_energy_with_spin_orbit_eV_per_atom": -0.603, "band_gap_with_spin_orbit_eV": 0.0, "states_at_fermi_level_with_spin_orbit_per_eV_per_atom": 0.21, "dimensions_of_bonding": 3, "is_polar": false, "nearest_neighbours_Å": {"Nb–Pt": 2.71, "Pt–Pt": 2.78, "Pt–Zn": 2.8}, "neighbours": {"Nb": "12 Pt (4 at 2.71, 4 at 2.80 and 4 at 2.86 Å) [cuboctahedron]", "Pt1": "4 Zn at 2.80 Å and 8 Pt at 2.80 Å [cuboctahedron]", "Pt2": "8 Pt (4 at 2.78 and 4 at 2.80 Å) and 4 Nb at 2.86 Å [cuboctahedron]", "Pt3": "8 Pt at 2.78 Å and 4 Nb at 2.80 Å [cuboctahedron]", "Pt4": "2 Nb at 2.71 Å, 8 Pt (2 at 2.78 and 6 at 2.80 Å) and 2 Zn at 2.80 Å [cuboctahedron]", "Zn": "12 Pt at 2.80 Å [cuboctahedron]"}, "shortest_distances_of_other_pairs_Å": {"Nb–Zn": 3.83, "Nb–Nb": 3.96, "Zn–Zn": 3.96}, "lowest_mixture_of_other_formulas": [{"formula": "NbPt6Zn", "space_group": "P4/mmm", "share_of_atoms": 0.667, "formation_energy_eV_per_atom": -0.609, "structure_is_from": "Alexandria"}, {"formula": "NbPt3", "space_group": "Pmmn", "share_of_atoms": 0.333, "formation_energy_eV_per_atom": -0.724, "structure_is_from": "the Materials Project"}], "energy_above_that_mixture_meV_per_atom": 23}, "structure": {"cell": {"a": 3.96, "c": 11.788}, "sites": [["Nb", "2g", 0, 0, 0.3248], ["Pt", "1c", 0.5, 0.5, 0], ["Pt", "2e", 0, 0.5, 0.5], ["Pt", "2h", 0.5, 0.5, 0.3343], ["Pt", "4i", 0, 0.5, 0.1683], ["Zn", "1a", 0, 0, 0]], "relaxed_in": "r²SCAN", "before_relaxation": {"source": "a calculated one from the Alexandria database", "space_group": "P4/mmm", "cell": {"a": 3.995, "c": 11.862}, "sites": [["Nb", "2g", 0, 0, 0.3254], ["Pt", "1c", 0.5, 0.5, 0], ["Pt", "2e", 0, 0.5, 0.5], ["Pt", "2h", 0.5, 0.5, 0.3343], ["Pt", "4i", 0, 0.5, 0.1685], ["Zn", "1a", 0, 0, 0]]}}, "notes_on_the_results": {"notes": ["No lower state came from starting with parallel or opposed spins."]}, "run_times": {"relaxation_and_ground_state": ["The learned potential PET-MAD, first guess at the structure, which DFT may not use (12 atoms): 12 s on 4 vCPUs (Intel Xeon).", "Our DFT code, r²SCAN single point, 10 runs (12 atoms): from 8 s (196 k-points, light settings) to 24 s (486 k-points) on 4 vCPUs, summing to 2.5 min.", "Our DFT code, r²SCAN single point, 4 runs (24 atoms, spin-polarised, light settings): from 14 s (100 k-points) to 22 s (128 k-points) on 16 vCPUs (AMD EPYC), summing to 67 s.", "Our DFT code, r²SCAN relaxation (12 atoms, 196 k-points, 5 steps): 9 s on 16 vCPUs (AMD EPYC).", "Our DFT code, r²SCAN single point with band energies (12 atoms, 256 k-points, bands at 126 k-points): 10 s on 16 vCPUs (AMD EPYC).", "Our DFT code, r²SCAN single point with density of states (12 atoms, 128 k-points, 1,024-point k-mesh for the density of states): 18 s on 16 vCPUs (Intel Xeon).", "Our DFT code, r²SCAN+SOC single point with density of states (12 atoms, 128 k-points, 1,024-point k-mesh for the density of states): 27 s on 16 vCPUs (AMD EPYC).", "Together these used 46 vCPU-minutes."]}}